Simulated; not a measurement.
{"formula": "LiVF6", "space_group": "C2/m", "property": "band gap", "method": {"name": "HSE06, without phonons or spin–orbit coupling, but for the values that name the coupling", "program": "dft", "known_error": "We have no test on such crystals, and in our tests on other compounds of early transition metals HSE06 was usually wider than the measured gap, mostly an edge of absorption, by 0.4 to 1.0 eV."}, "notes": ["Coordinates of k are in the reciprocal axes of the conventional cell."], "values": {"band_gap_eV": 4.89, "gap_type": "direct", "valence_top_at": "zone-boundary point k = (1, 0, 0)", "conduction_bottom_at": "zone-boundary point k = (1, 0, 0)", "least_direct_gap_eV": 4.89, "band_gap_with_spin_orbit_eV": 4.88}, "structure": {"cell": {"a": 8.972, "b": 5.349, "c": 5.161, "beta": 125.17}, "sites": [["Li", "2a", 0, 0, 0], ["V", "2d", 0, 0.5, 0.5], ["F", "4i", 0.2664, 0, 0.1723], ["F", "8j", 0.0466, 0.2649, 0.3121]], "relaxed_in": "r²SCAN", "starting_structure": "a calculated one from the Materials Project"}, "ground_state": {"method": "r²SCAN", "program": "dft", "energy_above_hull_meV_per_atom": 0, "band_gap_eV": 3.43, "magnetic_order": "none"}, "notes_on_the_results": {"notes": ["The valence bands are as high at a point near k = (0.58, 0, 0.01), to within 0.01 eV.", "The gap with spin–orbit coupling is HSE06's, less the 0.01 eV that the coupling takes from the gap in r²SCAN on this structure."]}, "run_times": {"this_property": ["HSE06 single point with band energies (8 atoms, 60 k-points, bands at 5 k-points): 18 s on 16 vCPUs (Intel Xeon).", "r²SCAN+SOC single point with band energies (8 atoms, 105 k-points, with a search for the band edges over many further k-points): 9 s on 16 vCPUs (AMD EPYC).", "Together these used 7.2 vCPU-minutes.", "Of these, the runs added for a study of the band edges with spin–orbit coupling (methods run: r²SCAN+SOC) used 2.4 vCPU-minutes.", "A calculation may also rest on runs that weren't added for it."]}}